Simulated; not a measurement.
{"formula": "Mn3Sn", "space_group": "P6_3/mmc", "property": "relaxed structure and ground state", "method": {"name": "optB88-vdW", "program": "VASP 6.6.1", "in_general": "The crystal is relaxed with density functional theory in VASP, a plane-wave PAW code, using optB88-vdW, a nonlocal van der Waals functional, with spin. DFT starts from a learned potential's guess (PET-MAD or PET-OMat) where that lies near the starting structure, and from the starting structure too where the guess goes far. A few collinear magnetic orders are tried wherever a moment survives, and the relaxation keeps the starting symmetry unless such an order lowers it. All this is at 0 K, for perfectly ordered crystals, without zero-point energy, spin–orbit coupling or a Hubbard U. VASP gives the energies, forces and stresses, and our own optimiser moves the atoms and the cell, with the stress corrected for the finite cutoff.", "caveats": ["This functional's exchange is a GGA's, which makes a magnetic insulator's gap far too narrow, or closes it. In our test rev-vdW-DF2 gave NiCl₂ 1.0 eV, where HSE06 gave 4.2.", "Real crystals have a little extra Mn on the Sn sites. This is the ideal Mn₃Sn."]}, "notes": ["This functional's exchange is a GGA's, which makes a magnetic insulator's gap far too narrow, or closes it. In our test rev-vdW-DF2 gave NiCl₂ 1.0 eV, where HSE06 gave 4.2."], "caution": "Some of these results are doubtful; see the notes after them.", "structure": {"cell": {"a": 5.483, "c": 4.367}, "sites": [["Mn", "6h", 0.8461, 0.6922, 0.25], ["Sn", "2c", "1/3", "2/3", 0.25]], "relaxed_in": "optB88-vdW", "starting_structure": "a measured one from the Crystallography Open Database", "before_relaxation": {"space_group": "P6_3/mmc", "cell": {"a": 5.67, "c": 4.53}, "sites": [["Mn", "6h", 0.833, 0.666, 0.25], ["Sn", "2c", "1/3", "2/3", 0.25]]}}, "values": {"volume_Å3_per_atom": 14.21, "density_g_per_cm3": 8.28, "formation_energy_eV_per_atom": 0.113, "band_gap_eV": 0.0, "magnetic_order": "antiferromagnetic", "net_spin_moment_μB_per_formula_unit": 0.0, "largest_atomic_spin_moment_μB": 2.49}, "measured": ["Measured at an unlisted temperature: a = 5.670 Å and c = 4.530 Å (Transactions of the Metallurgical Society of AIME 242, 1661, 1968; COD 1522909). The relaxed volume is 9.8% smaller. In the measured cell, the relaxed fractional coordinates put every atom within 0.13 Å of its measured place."], "notes_on_the_results": {"notes": ["Relaxed Mn₃Sn: space group P6_3/mmc, 8 atoms in the primitive cell, 14.21 Å³ per atom, 8.28 g/cm³", "Neighbours: Mn has 8 Mn (2 at 2.53, 4 at 2.63 and 2 at 2.95 Å) and 4 Sn (2 at 2.74 and 2 at 2.77 Å) [anticuboctahedron]. Sn has 12 Mn (6 at 2.74 and 6 at 2.77 Å) [anticuboctahedron]. The shortest Sn–Sn distance is 3.85 Å.", "DFT ends in this structure both from the starting structure and from a learned potential's guess.", "Formation energy: 0.113 eV per atom, from antiferromagnetic γ-Mn (space group I4/mmm, not its usual form) and grey Sn (space group Fd-3m).", "Magnetism: antiferromagnetic, with no net moment. Spins are parallel out to 2.53 Å, and opposed in all of the Mn–Mn pairs at 2.63 Å and in 2/3 at 2.95 Å. The moments within atomic spheres, whose radii are about 0.4 of each atom's shortest bond and so grow with it, are Mn ±2.49 and ±2.25 μB.", "This is the lowest state found from 28 collinear starts. On one structure close to the final one, rougher runs with fewer k-points give the states these energies in meV per Mn, by the share of Mn–Mn pairs that are opposed: this order (none at 2.53 Å, all at 2.63 Å and 2/3 at 2.95 Å), −66; none at 2.53 Å, all at 2.63 Å and none at 2.95 Å, −52; 2/3 at 2.53 Å, 2/3 at 2.63 Å and 2/3 at 2.95 Å, −48; none at 2.53 Å, half at 2.63 Å and none at 2.95 Å, −30; parallel (1.8 μB on Mn), 0. With each relaxed and with the full k-points, this state lies 43 meV per Mn below parallel spins. The list leaves out further states, from −17.5 up.", "By our own fit to the orders' energies, the couplings compete. So a non-collinear order, which this search leaves out, may be lower.", "This order shifts atoms by up to 0.04 Å, which is averaged out in the structure above.", "Band gap (optB88-vdW): none, so it is a metal. The density of states at the Fermi level, averaged over about 0.1 eV, is 0.31 per eV per atom."], "on_the_method": {"caveats": ["By our own fit to the orders' energies, the couplings compete. So a non-collinear order, which this search leaves out, may be lower."]}}, "run_times": {"this_calculation": ["VASP, optB88-vdW single point, 25 runs (8 atoms): from 37 s (80 k-points, spin-polarised, light settings) to 6.4 min (252 k-points, spin-polarised, light settings) on 16 vCPUs, summing to 65 min.", "VASP, optB88-vdW single point, 14 runs (16 atoms, spin-polarised): from 4.0 min (144 k-points, light settings) to 12 min (288 k-points) on 32 vCPUs, summing to 89 min.", "The learned potential PET-OMat, finite-difference Hessian to precondition DFT's relaxation, 8 runs: from 8 s to 12 s (both of those: 8 atoms) on 4 vCPUs, summing to 75 s.", "VASP, optB88-vdW relaxation, 6 runs (8 atoms, spin-polarised): from 5.7 min (252 k-points, 4 steps) to 73 min (252 k-points, 9 steps) on 16 vCPUs, summing to 2.2 h.", "VASP, optB88-vdW relaxation, 2 runs (16 atoms, 108 k-points, spin-polarised): 24 min (6 steps) and 32 min (7 steps) on 32 vCPUs (Intel Xeon).", "VASP, optB88-vdW single point with band energies (16 atoms, 288 k-points, bands at 110 k-points, spin-polarised): 19 min on 32 vCPUs (AMD EPYC).", "Together these used 139 vCPU-hours."]}}